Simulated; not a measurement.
{"material": "amorphous Al₄₁Si₂₆Mg₁₉Sr₁₄ oxide", "nominal_atomic_percent": {"Al": 16.63, "Mg": 7.71, "O": 59.43, "Si": 10.55, "Sr": 5.68}, "how_its_cells_were_made": "The learned potential PET-MAD-S 1.6 cooled 6 melts of about 98 atoms (starting temperature 3700 to 4100 K) at 81 to 89 K/ps, with its pressure corrected to DFT's, to 45% of their starting temperature, and then to 300 K in a few ps. VASP, in r²SCAN+rVV10 without spin, then relaxed each glass's atoms and volume at 0 K. Springs kept the hot anions from pairing. So fast a quench leaves more disorder than a real glass has, and the composition may really crystallise or unmix.", "cell": "Number 3 of 6. One cell's values scatter about the glass's.", "atoms_in_the_cell": {"Al": 16, "Mg": 8, "O": 58, "Si": 10, "Sr": 6}, "structure": {"method": "A learned potential's quench, last relaxed in r²SCAN+rVV10 by our DFT code.", "cubic_cell_side_angstrom": 10.815, "positions_angstrom": {"Al": [[3.83, 10.07, 5.79], [7.47, 0.89, 10.17], [5.0, 6.45, 6.63], [4.63, 10.77, 10.67], [2.23, 7.87, 7.89], [6.64, 6.87, 0.34], [1.57, 10.53, 7.34], [7.7, 3.67, 10.66], [10.61, 1.22, 10.7], [3.64, 9.52, 1.95], [8.67, 4.33, 5.39], [5.73, 5.07, 3.99], [8.27, 8.25, 2.91], [1.73, 9.37, 10.44], [9.28, 10.62, 7.34], [2.32, 2.35, 9.73]], "Mg": [[7.94, 10.65, 4.24], [2.33, 8.37, 4.19], [5.58, 3.91, 6.63], [9.89, 0.66, 2.5], [4.53, 6.64, 9.32], [4.78, 1.39, 7.91], [7.32, 5.86, 8.74], [10.7, 1.89, 5.66]], "O": [[3.4, 9.44, 0.15], [8.98, 6.49, 8.08], [0.02, 0.36, 6.91], [0.15, 1.96, 1.46], [7.31, 5.33, 10.67], [9.2, 9.71, 2.74], [5.58, 5.42, 7.95], [4.93, 6.51, 0.61], [4.76, 0.04, 1.64], [4.42, 8.85, 4.61], [8.54, 3.43, 1.36], [3.86, 7.44, 7.45], [2.42, 5.95, 1.09], [1.04, 4.11, 2.67], [1.31, 3.14, 6.16], [2.54, 6.82, 9.45], [6.97, 4.66, 5.4], [6.5, 2.46, 7.56], [9.06, 3.76, 3.8], [2.47, 1.18, 7.69], [0.56, 2.16, 9.5], [2.24, 10.02, 2.94], [0.45, 0.89, 4.05], [8.11, 1.45, 3.16], [6.45, 3.66, 3.0], [4.19, 5.07, 2.78], [0.29, 5.49, 10.46], [0.62, 7.17, 7.68], [8.43, 1.01, 8.5], [6.4, 7.51, 9.53], [3.54, 7.8, 2.48], [10.04, 5.42, 5.63], [2.5, 1.92, 2.79], [4.87, 10.51, 7.05], [2.52, 3.61, 8.48], [8.45, 3.6, 9.01], [2.26, 9.25, 6.24], [1.02, 6.97, 4.45], [6.21, 10.54, 9.9], [9.76, 8.01, 5.93], [4.04, 2.78, 6.52], [3.04, 0.59, 4.96], [6.05, 6.75, 3.52], [4.52, 5.33, 5.38], [7.83, 7.64, 1.33], [6.61, 2.33, 10.66], [3.87, 1.34, 9.88], [2.42, 3.05, 0.55], [9.29, 6.97, 3.59], [6.96, 9.03, 3.86], [0.61, 10.54, 0.11], [0.89, 7.95, 0.26], [9.04, 2.93, 6.56], [1.81, 9.42, 8.69], [8.12, 10.61, 6.11], [8.96, 0.63, 0.21], [6.2, 7.59, 6.01], [9.43, 9.09, 8.27]], "Si": [[2.56, 2.71, 7.1], [3.83, 6.33, 1.8], [9.9, 7.66, 7.53], [7.97, 3.03, 2.85], [1.47, 2.84, 1.84], [5.86, 8.03, 4.49], [10.27, 6.86, 4.89], [2.02, 0.65, 3.73], [1.51, 6.48, 10.67], [8.06, 2.5, 7.84]], "Sr": [[0.03, 4.53, 8.28], [6.64, 9.21, 7.79], [9.45, 9.01, 0.11], [4.7, 2.6, 1.55], [2.25, 4.77, 4.54], [10.0, 5.33, 1.84]]}}, "density": {"method": "The volume that VASP's r²SCAN+rVV10 gave after the learned potential's quench.", "known_error": "It was 4% from the measured density (root mean square) in 45 oxide glasses and dense films.", "g_per_cm3": 3.1}, "thermal_conductivity": {"method": "Calculated by the harmonic theory of Allen and Feldman, in r²SCAN+rVV10 without spin, by our plane-wave PAW DFT code. That relaxed the cell's atoms again at its volume, to 0.003 eV/Å, and found its force constants by perturbation theory, at 500 eV and Γ. They were interpolated to 4×4×4 wavevectors, with the long-ranged forces of the Born charges. A mode's diffusivity sums its couplings to the others by the heat flux, and we gave that sum's delta function a Gaussian's standard deviation of 1.4 meV, which is four spacings of the lower half of the modes. The modes have Bose–Einstein statistics, and the structure is frozen at every temperature. Anharmonicity, the long free paths of sound waves, any electrons' heat and a film's interfaces are left out.", "known_error": "It usually reads low, and it failed its check on films. For about 55 bulk oxide glasses at room temperature, it gave a median 0.8 of the measured value, and 0.65 to 1.1 for eight in ten. About a quarter of those were measured as diffusivities, which we multiplied by our own heat capacities. For 19 oxide and nitride films the median was 0.8 too, but that range was 0.5 to 1.6, and it predicted the changes between one laboratory's films no better than assuming none. In–Zn and In–Ga–Zn oxides read 0.45 to 0.75, and no oxide of Hf or Zr could be checked. Other temperatures are nearly unchecked, and the cold values can be much lower still, as Si₃N₄'s was at 100 K.", "at_300_k_w_per_m_k": 0.956, "along_x_y_and_z_at_300_k_w_per_m_k": [0.955, 0.899, 1.01], "by_temperature_w_per_m_k": {"100 K": 0.461, "150 K": 0.656, "200 K": 0.792, "250 K": 0.887, "300 K": 0.956, "400 K": 1.04, "500 K": 1.1, "600 K": 1.13}}, "dielectric_response": {"method": "Perturbation theory in r²SCAN+rVV10 by our DFT code, on a shifted 2×2×2 mesh, with the ions' part from the harmonic modes at Γ. One soft mode can dominate that part in a cell.", "known_error": "These weren't themselves checked against measurements. In 356 oxide cells both constants were a median 2% above those of a method in VASP, whose static constant erred by about 25% against measured oxides. That one was 1.6 to 1.8 times too high for five of nine films with much La or Zr, and only 0.4 to 0.6 of the four highest measured constants, those of Nb₂O₅, SrTa₂O₆, LaLuO₃ and a bismuth borate.", "electronic_dielectric_constant": 2.64, "static_dielectric_constant": 7.55, "mean_born_charges_e": {"Al": 2.6, "Mg": 2.01, "O": -1.76, "Si": 3.02, "Sr": 2.43}}, "run_times": ["r²SCAN+rVV10 relaxation, perturbation theory with a field and Allen–Feldman sums in our DFT code (98 atoms): 530 s on 16 vCPUs (AMD EPYC)."]}